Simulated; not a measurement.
{"formula": "NaTlNiF6", "space_group": "P-31c", "property": "orbital make-up of the electronic states", "method": {"name": "r²SCAN+U (U = 2.4 eV on Ni), with Löwdin's projections of the states", "program": "our DFT code", "known_error": "In our tests on eleven compounds of Cr to Ni, VASP's U, which acts on other orbitals than our DFT code's, gave the d states 1 to 9 points more of the valence edge, in one made the lowest empty state another band's, and moved the d states' centre up by up to 0.4 eV and the anion's p down by up to 0.6 in the five where those were compared, while another choice of orbitals often changes a share by 10 to 60% of itself."}, "notes": ["Our DFT code projects the states on free atoms' orbitals, made orthogonal by Löwdin's method, and our own script averages over energy, so counts and shares are approximate.", "A shell's centre is the mean energy of the middle 80% of its filled states, over all its element's atoms, and its marks are the means around their 10% and 90% points. Its count includes its share of the bonds, so a formally empty shell has one too.", "What a shell has below the lowest energy that is counted, as in the 2s bands of N, O and F, is left out, so its count can be short.", "Energies are from the valence-band top, and states are counted down to −12 eV, or −17 for Tl 6s. A shell may have gaps between its marks, so its centre is a mean and needn't be a level. Weight in a distant band can pull a mark far out, and the centre too.", "The U lowers the filled states of the shell that it acts on and raises the empty ones, so these figures depend on its size.", "The shares of the highest filled and the lowest empty state are means over any states that are degenerate with them. Those within 0.3 eV can differ, since a flatter band nearby can outweigh that state.", "The rest of the states lies in shells that aren't named, such as most elements' outer s, or in no orbital, as between the atoms. Most metals' empty p shells aren't projected on, so their neighbours' counts and shares take in part of that weight.", "These states are calculated without spin–orbit coupling, which would split Tl 6p.", "The remaining notes are on the crystal's structure and ground state.", "In our tests on five chlorides and bromides, the gap in r²SCAN with a U was up to 1.5 eV too narrow. We have tested no fluoride, whose gap may be several eV too narrow.", "r²SCAN+U can choose the wrong magnetic order, or give one to a crystal that really has none."], "caution": "The crystal's structure or ground state is in some doubt; see the notes after the results.", "values": {"filled_shells": {"Tl 6s": {"electrons_per_atom": 0.7, "centre_eV": -5.49, "lower_mark_eV": -5.6, "upper_mark_eV": -4.1}, "Tl 6p": {"electrons_per_atom": 0.5, "centre_eV": -3.44, "lower_mark_eV": -4.1, "upper_mark_eV": -1.8}, "Ni 3d": {"electrons_per_atom": 8.1, "centre_eV": -1.36, "lower_mark_eV": -4.4, "upper_mark_eV": -0.1}, "F 2p": {"electrons_per_atom": 5.7, "centre_eV": -2.51, "lower_mark_eV": -4.4, "upper_mark_eV": -1.1}}, "shares_within_0.3_eV_of_the_valence_band_top_percent": {"Ni 3d": 65, "F 2p": 33, "the rest": 1}, "shares_within_0.3_eV_of_the_conduction_band_bottom_percent": {"Tl 6s": 42, "F 2p": 26, "Tl 6p": 1, "Ni 3d": 1, "the rest": 30}, "shares_of_the_highest_filled_state_percent": {"Ni 3d": 75, "F 2p": 24, "the rest": 1}, "shares_of_the_lowest_empty_state_percent": {"Tl 6s": 40, "F 2p": 24, "the rest": 36}, "other_spins_edge_below_the_valence_band_top_eV": 0.15, "other_spins_edge_above_the_conduction_band_bottom_eV": 0.05, "top_and_bottom_have_opposite_spins": true}, "structure": {"cell": {"a": 5.538, "c": 9.329}, "sites": [["Na", "2b", 0, 0, 0], ["Tl", "2c", "1/3", "2/3", 0.25], ["Ni", "2d", "2/3", "1/3", 0.25], ["F", "12i", 0.0237, 0.3647, 0.6342]], "relaxed_in": "r²SCAN+U (U = 2.4 eV on Ni)", "starting_structure": "a calculated one from the Alexandria database"}, "ground_state": {"method": "r²SCAN+U", "program": "our DFT code", "energy_above_hull_meV_per_atom": 32, "magnetic_order": "ferromagnetic", "kind_of_order_is_decided_in_this_method": false}, "notes_on_the_results": {"notes": ["The remaining notes are on the crystal's structure and ground state.", "The magnetic order is undecided, since the lowest states are too close to rank with confidence."]}, "run_times": {"this_property": ["Our DFT code, r²SCAN+U single point with density of states (18 atoms, 108 k-points, 864-point k-mesh for the density of states, spin-polarised): 58 s on 16 vCPUs (Intel Xeon)."]}}